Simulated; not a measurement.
{"formula": "Si2ON2", "space_group": "Cmc2_1", "property": "relaxed structure and ground state", "method": {"name": "BLYP", "program": "dft", "in_general": "The crystal is relaxed with density functional theory in a plane-wave PAW code, using BLYP, a GGA functional, with spin. DFT starts from a learned potential's guess (PET-MAD or PET-OMat) where that lies near the starting structure, and from the starting structure too where the guess goes far. A few collinear magnetic orders are tried wherever a moment survives, and the relaxation keeps the starting symmetry unless such an order lowers it. All this is at 0 K, for perfectly ordered crystals, without zero-point energy, spin–orbit coupling, a Hubbard U or long-range dispersion forces."}, "values": {"volume_Å3_per_atom": 12.37, "density_g_per_cm3": 2.69, "formation_energy_eV_per_atom": -1.588, "band_gap_eV": 4.85, "least_direct_gap_eV": 4.85, "magnetic_order": "none"}, "structure": {"cell": {"a": 8.989, "b": 5.581, "c": 4.931}, "sites": [["Si", "8b", 0.1778, 0.1494, 0], ["O", "4a", 0, 0.2039, 0.0453], ["N", "8b", 0.2216, 0.1226, 0.6575]], "relaxed_in": "BLYP", "starting_structure": "a measured one from the Crystallography Open Database", "before_relaxation": {"space_group": "Cmc2_1", "cell": {"a": 8.872, "b": 5.492, "c": 4.849}, "sites": [["Si", "8b", 0.1768, 0.1511, 0], ["O", "4a", 0, 0.2127, 0.0515], ["N", "8b", 0.219, 0.1229, 0.6548]]}}, "measured": ["Measured at an unlisted temperature: a = 8.872 Å, b = 5.492 Å and c = 4.849 Å (Sjöberg et al., Acta Crystallographica C, 1991; COD 2000185). The relaxed volume is 4.7% larger. In the measured cell, the relaxed fractional coordinates put every atom within 0.06 Å of its measured place."], "notes_on_the_results": {"notes": ["Relaxed Si₂ON₂: space group Cmc2_1, 10 atoms in the primitive cell, 12.37 Å³ per atom, 2.69 g/cm³", "Neighbours: Si has 1 O at 1.64 Å and 3 N (2 at 1.74 and 1 at 1.75 Å) [SiON₃ tetrahedron]. O has 2 Si at 1.64 Å (153° apart). N has 3 Si (2 at 1.74 and 1 at 1.75 Å). The shortest Si–Si distance is 2.98 Å.", "Formation energy: −1.588 eV per atom, from Si (space group Fd-3m), O₂ molecules and N₂ molecules.", "Magnetism: no moments survive from a start with parallel spins.", "Band gap (BLYP): 4.85 eV, direct, at Γ."]}, "run_times": {"this_calculation": ["BLYP single point, 2 runs (10 atoms): 6 s (72 k-points, spin-polarised) and 7 s (300 k-points) on 4 vCPUs (AMD EPYC).", "BLYP relaxation (10 atoms, 72 k-points, 7 steps): 8 s on 4 vCPUs (AMD EPYC).", "BLYP single point with band energies, 2 runs (10 atoms, 72 k-points): 5 s (bands at 4 k-points) and 11 s (bands at 100 k-points) on 4 vCPUs (AMD EPYC).", "Together these used 2.5 vCPU-minutes."]}}